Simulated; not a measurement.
{"formula": "Mg5VO6", "space_group": "C2/m", "property": "dielectric response", "method": {"name": "r²SCAN+U (U = 1 eV on V) finite displacements for the vibrations and the Born charges, by forces and Berry phases, and HSE06 perturbation theory for the electronic permittivity, at 0 K, in its magnetic order", "program": "dft", "known_error": "In our tests of this method on magnetic insulators in which HSE06 gave a value, most of them with a U, the electronic permittivity was typically 5% from the measured one (12 crystals, whose mean errors reached 10%), and the static one typically 7% (15, many measured at room temperature, whose mean errors reached 21%)."}, "notes": ["Perturbation theory here doesn't take r²SCAN with spin, so the electronic permittivity is HSE06's, on the same structure.", "The indices and the reflectance, at normal incidence, hold well below the gap and above the vibrations, and the polarisability is by Clausius and Mossotti's relation. A single permittivity is a mean over directions, and the single index and the reflectance follow from the mean electronic permittivity. The principal indices are listed lowest first, and the birefringence is their spread.", "Tensors have x along a and y in the plane of a and b, and a Born tensor is that of the atom at its site's listed position, with a row for each direction of the field. An element's sites are numbered in the structure's order.", "The listed frequencies are harmonic, at Γ and transverse, with each degenerate set given once. Stability away from Γ wasn't calculated.", "The remaining notes are on the crystal's structure and ground state.", "In our tests on oxides, the gap in r²SCAN with a U missed measured ones by 0.5 eV on average, and was about as often too wide as too narrow.", "r²SCAN+U can choose the wrong magnetic order, or give one to a crystal that really has none."], "caution": "The crystal's structure or ground state is in some doubt; see the notes after the results.", "structure": {"cell": {"a": 5.18, "b": 8.975, "c": 5.178, "beta": 109.46}, "sites": [["Mg", "2a", 0, 0, 0], ["Mg", "4g", 0, 0.3336, 0], ["Mg", "4h", 0, 0.1669, 0.5], ["V", "2d", 0, 0.5, 0.5], ["O", "4i", 0.2454, 0, 0.755], ["O", "8j", 0.2457, 0.1698, 0.2471]], "relaxed_in": "r²SCAN+U (U = 1 eV on V)", "starting_structure": "a calculated one from the Alexandria database"}, "values": {"static_permittivity": 9.52, "electronic_permittivity": 3.25, "ionic_permittivity": 6.27, "refractive_index": 1.8, "principal_refractive_indices": [1.802, 1.803, 1.803], "birefringence": 0.001, "reflectance_below_the_gap": 0.082, "electronic_polarisability_Å3_per_formula_unit": 11.6, "static_permittivity_tensor": [[9.5, 0, 0.03], [0, 9.55, 0], [0.03, 0, 9.52]], "electronic_permittivity_tensor": [[3.25, 0, 0], [0, 3.25, 0], [0, 0, 3.25]], "born_charges_e": [{"site": "Mg1", "mean": 2.08, "tensor": [[2.14, 0, 0.05], [0, 1.88, 0], [0.05, 0, 2.22]]}, {"site": "Mg2", "mean": 2.08, "tensor": [[1.94, 0, -0.02], [0, 2.07, 0], [-0.02, 0, 2.22]]}, {"site": "Mg3", "mean": 2.01, "tensor": [[2.11, 0, 0], [0, 2.11, 0], [0, 0, 1.81]]}, {"site": "V", "mean": 1.64, "tensor": [[1.65, 0, 0], [0, 1.66, 0], [0, 0, 1.59]]}, {"site": "O1", "mean": -1.97, "tensor": [[-2.14, 0, 0.22], [0, -1.8, 0], [0.21, 0, -1.98]]}, {"site": "O2", "mean": -1.99, "tensor": [[-1.9, 0.17, -0.11], [0.13, -2.08, 0.19], [-0.11, 0.19, -1.98]]}], "infrared_active_frequencies_cm-1": [269, 271, 274, 292, 316, 348, 373, 384, 395, 399, 408, 417, 419, 468, 500, 507, 523, 528], "permittivity_that_each_adds": [0.06, 0.05, 0.05, 0.04, 0.08, 0.07, 0.33, 0.32, 1.1, 0.61, 1.47, 0.51, 0.93, 0.36, 0.18, 0.05, 0.02, 0.06], "other_optical_frequencies_cm-1": [290, 301, 349, 357, 362, 372, 418, 421, 435, 443, 479, 497, 514, 520, 586], "highest_polar_longitudinal_frequency_cm-1": 707}, "ground_state": {"method": "r²SCAN+U", "program": "dft", "energy_above_hull_meV_per_atom": 10, "magnetic_order": "antiferromagnetic"}, "notes_on_the_results": {"notes": ["Of the 6.27 that the ions add to the mean permittivity, 1.47 comes from the vibration at 408 cm⁻¹ (kinetic energy 63% O and 35% Mg), 1.10 from that at 395 cm⁻¹ (58% Mg and 36% O) and 0.93 from that at 419 cm⁻¹ (80% O and 10% Mg). The lowest vibration that adds 0.1 or more is at 373 cm⁻¹ (77% O and 22% Mg), and adds 0.33. The polar vibrations' mean frequency, weighted by what each adds and taken over inverse squares, is 402 cm⁻¹.", "The lowest optical vibration's kinetic energy is 76% Mg and 23% V, and the highest one's 100% O.", "The structure's symmetry forbids piezoelectricity.", "For comparison, the crystal was relaxed again and calculated wholly in PBEsol, with a U of 2.4 eV on V. Its volume there is 0.3% larger. That gives a mean electronic permittivity of 3.59 and a static one of 10.1, with the lowest vibration at 264 cm⁻¹. That relaxation, and any run in PBEsol with phonons or Berry phases, count in this record's times, but not in its values.", "The remaining notes are on the crystal's structure and ground state.", "The lowest calculated mixture of competing phases rests on the fitted energy of V, with which that metal's compounds are usually off by 0.1 eV for each of its atoms, and seldom by over 0.3. Alloys and other metal-rich compounds of V are left out in r²SCAN+U, and one of them might lower the mixture."]}, "run_times": {"this_property": ["r²SCAN+U finite-difference Γ-point phonons with their ground state (24 atoms, 64 k-points, spin-polarised): 22 min on 16 vCPUs (AMD EPYC).", "r²SCAN+U single point with Berry-phase polarisation, 21 runs (24 atoms, 150 k-points, spin-polarised): 86 s to 3.0 min each on 16 vCPUs (AMD EPYC), summing to 48 min.", "HSE06 single point (24 atoms, 24 k-points, spin-polarised): 25 s on 16 vCPUs (AMD EPYC).", "HSE06 DFPT permittivity and Born charges with their ground state (24 atoms, 24 k-points, spin-polarised): 12 min on 32 vCPUs (AMD EPYC).", "PBEsol+U single point (24 atoms, 48 k-points, spin-polarised): 7 s on 4 vCPUs (AMD EPYC).", "PBEsol+U single point (24 atoms, 196 k-points, spin-polarised): 15 s on 16 vCPUs (AMD EPYC).", "PBEsol+U relaxation (24 atoms, 48 k-points, spin-polarised, 4 steps): 10 s on 16 vCPUs (AMD EPYC).", "PBEsol+U single point with band energies, 2 runs (24 atoms, 196 k-points, spin-polarised): 10 s (bands at 18 k-points) and 20 s (bands at 97 k-points) on 16 vCPUs (AMD EPYC).", "PBEsol+U DFPT Γ-point phonons, permittivity and Born charges with their ground state (24 atoms, 64 k-points, 64-point k-mesh for the field's response in a reduced basis, spin-polarised): 22 min on 16 vCPUs (AMD EPYC).", "Together these used 31 vCPU-hours."]}}